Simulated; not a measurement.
{"formula": "HfMo2", "space_group": "Fd-3m", "property": "surface energy and work function", "of": {"face": "(1 0 0)", "termination": "half a plane of Mo, with Hf at 0.94 Å beneath it as cut"}, "method": {"name": "r²SCAN on a slab", "program": "dft", "known_error": "In our r²SCAN tests, work functions were 0.2 eV too low on average and up to 0.7 (37 faces of 16 crystals), and five elements' mean surface energies within 21% of measurement; compounds' are untested."}, "notes": ["The surface stress is rough: in our test on one face of a metal, it went from 0.8 to 1.9 N/m with the mesh and the thickness.", "The cut leaves half of one plane on each side, and a face that ends in a whole plane can have very different values.", "The cut breaks 35.1 Hf–Mo (3.13 Å), 14.0 Mo–Mo (2.67 Å) and 7.0 Hf–Hf (3.27 Å) bonds per nm², for the two new faces together.", "The slab is bare and stoichiometric. A learned potential (PET-OMat) chose its cut and starting positions, from which r²SCAN relaxed it. A reconstruction may have been missed, and no other thickness was tried.", "The values leave out spin–orbit coupling."], "values": {"surface_energy_J_per_m2": 2.94, "work_function_eV": 3.79, "tensile_surface_stress_averaged_over_directions_N_per_m": 3.1, "outer_atoms_move_out_from_slab_middle_A": {"Mo": -0.2}}, "structure": {"origin_choice": 2, "cell": {"a": 7.551}, "sites": [["Hf", "8a", 0.125, 0.125, 0.125], ["Mo", "16d", 0.5, 0.5, 0.5]], "relaxed_in": "r²SCAN", "starting_structure": "a measured one from the Crystallography Open Database", "slab": {"atoms": 48, "thickness_A": 15.1, "surface_cell": {"a": 5.34, "b": 10.68, "gamma": 90.0}}}, "ground_state": {"method": "r²SCAN", "program": "dft", "energy_above_hull_meV_per_atom": 0, "magnetic_order": "none"}, "notes_on_the_results": {"notes": ["Another cut of this face gives 3.05 J/m², as the mean of its two sides."]}, "run_times": {"this_property": ["The learned potential PET-OMat, first guess at the structure, which DFT may not use (6 atoms): 14 s on 4 vCPUs (Intel Xeon).", "The learned potential PET-OMat, screening and relaxations of candidate slabs, 3 runs (at most 112 atoms): from 30 s (1 face) to 2.0 min (7 faces) on 16 vCPUs, summing to 3.1 min.", "r²SCAN relaxation in a fixed cell, 2 runs (cell with vacuum, 6 steps): 6 s (30 atoms, 28 k-points) and 7 s (60 atoms, 16 k-points) on one H100 GPU.", "r²SCAN relaxation in a fixed cell, 5 runs (cell with vacuum): from 45 s (24 atoms, 49 k-points, 6 steps) to 3.7 min (48 atoms, 28 k-points, 6 steps) on 16 vCPUs (AMD EPYC), summing to 9.1 min.", "r²SCAN single point, 5 runs: from 49 s (6 atoms, 1,815 k-points) to 6.1 min (30 atoms, 66 k-points, cell with vacuum) on 4 vCPUs, summing to 13 min.", "r²SCAN single point, 2 runs: 6 s (12 atoms, 1,044 k-points) and 6 s (60 atoms, 36 k-points, cell with vacuum) on one H100 GPU.", "r²SCAN single point, 6 runs: from 38 s (24 atoms, 121 k-points, cell with vacuum) to 3.5 min (48 atoms, 66 k-points, cell with vacuum) on 16 vCPUs (AMD EPYC), summing to 9.1 min.", "Together these used 6.6 vCPU-hours and 25 s of an H100.", "These runs were for 7 cuts of its faces together."]}}